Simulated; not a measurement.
{"fragment": "Co(iPr-dad)2", "formula": "CoC16H32N4", "covered_by": "N(CH3)2*, 3 in the cell, or 2.0 a nm²", "abbreviations": {"iPr-dad": "1,4-diisopropyl-1,4-diazabutadiene, C8H16N2"}, "face": "CoSi₂(111)", "about": "Part of a network of reactions for the thermal atomic layer deposition of CoSi2 on itself. The slab was cut from the crystal at rev-vdW-DF2's lattice (a = 5.349 Å), and is 10.7 Å thick, with its lowest 50% of atoms held and Si outermost. In rev-vdW-DF2 it had the lowest surface energy of 18 endings of 9 low-index faces that aren't polar, each in its smallest cell, at chemical potentials midway between those of the film's equilibria with its two neighbouring solids. In rev-vdW-DF2's tests of this slab with Cl, CO and an adatom, a finer k-mesh than the energies' moved an energy of adsorption by up to 0.02 eV (1.6%), a wider cell (where the site was the same) by 0.01 eV (1.2%), and more held layers by 0.09 eV (7.5%), where the percentages are of those energies' mean size.", "method": "Plane-wave PAW DFT in our DFT code. rev-vdW-DF2 made the structures and vibrations, from starts that learned potentials proposed, and r²SCAN+rVV10, optB88-vdW and RPBE are single points on those structures. optB88-vdW is close kin to rev-vdW-DF2, so their agreement shows little. RPBE has no dispersion, so it binds large fragments too weakly, to the slab and to each other. A star marks what is adsorbed. Energies are electronic, with no zero-point energy unless they say so. PET-MAD ran with D3 dispersion. The slab is Co48Si96, with its lowest 72 atoms held, in a cell of 1.49 nm² by 32.5 Å, with a dipole correction. Its k-mesh is 2×2 shifted for structures and 3×3 shifted for energies, which are extrapolated from a Gaussian smearing of 0.2 eV. Each energy had a search for lower electronic states. rev-vdW-DF2's also tested for a magnet, and the other methods have spin only where it found one. In a bond or a structure the slab's atoms are marked (s) and the layer's (l), and z is from the slab's highest atom under the layer alone. Atoms count as bonded within 1.22 times the sum of their covalent radii plus 0.1 Å, and hollows of different stacking aren't told apart. Wavenumbers are with the slab held still, so by the reduced mass the stretch of a bond to one of its atoms is too low, by up to about half where that atom is much the lighter. The layer is held still too, so the stretch of a heavy atom's bond to one of its light atoms can be several times too low. The layer's copies are spectators, and whatever the equation names is added to them. Every structure has that same count, which stay whole on the slab but are arranged anew, and its energy is taken against the layer alone, as its own search arranged it, which needn't be the lowest way. What is added can squeeze the spectators into the rest of a small cell, which can cost more than on a wide face at this coverage. Only a metal atom that is added, bare or in a complex, may bond to spectators, and not if one of its ligands is their like. Any other bond to one counts as another species, and so as another step. Whether such a layer would form, or last at a process's temperature, isn't tested here.", "the_layer_alone_in_rev-vdW-DF2": {"copies_by_their_bonds": {"N to 1 Co and 1 Si": 3}}, "known_errors": ["Against 9 binding energies of H, O and small molecules on Ru, Rh and Ir, derived from measurements, the mean absolute error was 0.33 eV (29% of the mean size) in rev-vdW-DF2, 0.49 (43%) in r²SCAN+rVV10, 0.33 (29%) in optB88-vdW and 0.29 (25%) in RPBE. In rev-vdW-DF2, all of them were too strong. RPBE's error is mostly that of NH₃ and two alkanes, which it binds too weakly or not at all. In rev-vdW-DF2, 7 differences between them of over 0.2 eV (0.61 on average) were 25% off, and 100% had the right sign. So rev-vdW-DF2 missed our pass mark (0.2 eV and 25%, with differences under 50% off and 85% right in sign). Trends between faces are barely tested. No measured case had a halogen, a precursor or a large ligand, or was on Mo or a compound.", "In all 26 whole reactions that were checked against tabulated enthalpies (of metal halides, carbonyls and RuO₄), all four methods put the way from the gaseous precursor to the film too far uphill, by a mean 1.6 to 1.9 eV a molecule (47% to 57% of the mean size). Their spread doesn't show this error, and how it's shared among the steps is unknown.", "That check is of clean faces. Among spectators only two values were checked, water's binding among O on Ru and CO's barrier to burning among O on Rh (with 0.44 of a layer, against the measured 0.5), and the mean absolute error was 0.18 eV (20% of the mean size) in rev-vdW-DF2, 0.33 (37%) in r²SCAN+rVV10, 0.18 (21%) in optB88-vdW and 0.27 (30%) in RPBE. These are too few for a pass.", "A lower arrangement may exist. A fragment that is no step's reactant has seldom had such a start.", "Of 161 random states and tops on covered faces, a search twice as long from another seed found one lower by over 0.1 eV for 29 (18%), by 1.12 eV at most, and only a higher one for 25. It found one for 1 of the 2 that had none.", "In 14 random cases with no spin in the narrower cells, VASP's r²SCAN+rVV10 gave the saddles' heights over their two ends within 0.008 eV of this program's on average (1.0% of their mean size), and 0.04 eV at worst."], "search": "The learned potential PET-MAD relaxed 56 starts, and then 32 changes to the lowest. The starts brought the free molecule down onto the layer or into a hole in it, or took its poses from the clean face, so a lower form may lie behind a barrier. Another learned potential relaxed the lowest again. DFT relaxed 4 of the proposed structures.", "reaction": "Co(iPr-dad)2(g) → Co(iPr-dad)2*", "its_energy_eV": {"covered": {"rev-vdW-DF2": -1.12, "r²SCAN+rVV10": -1.23, "optB88-vdW": -1.5, "RPBE": 1.04, "range": "2.54 eV, 208% of their mean size (0.38 eV without RPBE)", "signs": "differ, but only by RPBE's"}, "clean": {"rev-vdW-DF2": -1.5, "r²SCAN+rVV10": -1.44, "optB88-vdW": -1.7, "RPBE": 0.4}}, "rise_from_the_clean_face_eV": {"rev-vdW-DF2": 0.38, "r²SCAN+rVV10": 0.22, "optB88-vdW": 0.21, "RPBE": 0.64, "range": "0.43 eV, 119% of their mean size (0.17 eV without RPBE)", "signs": "agree"}, "in_rev-vdW-DF2": {"bonded": "no bond to the slab", "bonded_on_the_clean_face": "no bond to the slab", "bonds_to_the_slab_Å": "none, and the nearest contact is 2.71 Å", "own_bonds_Å": {"C2–C6": 1.53, "C6–C8": 1.53, "Co1–N12": 1.9, "C6–N12": 1.48, "N12–C13": 1.34, "C13–C15": 1.4, "Co1–N17": 1.87, "C15–N17": 1.34, "N17–C18": 1.47, "C18–C20": 1.53, "C18–C24": 1.53, "C28–C32": 1.52, "C32–C34": 1.53, "Co1–N38": 1.9, "C32–N38": 1.47, "N38–C39": 1.33, "C39–C41": 1.41, "Co1–N43": 1.89, "C41–N43": 1.34, "N43–C44": 1.47, "C44–C46": 1.53, "C44–C50": 1.52}, "bader_charge_e": 0.07, "bader_charges_e": {"Co1": 1.02, "C2": 0.02, "C6": 0.35, "C8": 0.02, "N12": -1.06, "C13": 0.45, "C15": 0.44, "N17": -1.07, "C18": 0.36, "C20": 0.03, "C24": 0.02, "C28": 0.02, "C32": 0.36, "C34": 0.02, "N38": -1.09, "C39": 0.48, "C41": 0.42, "N43": -1.09, "C44": 0.35, "C46": 0.02, "C50": 0.02}, "work_function_eV": {"the_layer_alone": 3.8, "with_it": 3.43}, "moment_of_the_cell_μB": 1.14, "wavenumbers_cm-1": "33 37 44 49 51 55 61 69 70 76 80 87 101 109 117 128 141 145 164 171 195 218 225 229 230 236 245 250 255 264 266 271 302 320 331 346 395 402 413 415 439 453 458 466 476 496 519 544 553 585 615 685 687 718 753 812 815 819 845 850 884 899 900 907 912 916 921 924 928 928 943 987 1017 1059 1069 1083 1098 1104 1105 1111 1136 1137 1142 1149 1153 1154 1164 1208 1216 1250 1280 1291 1296 1301 1303 1325 1335 1336 1336 1340 1342 1348 1355 1356 1357 1362 1374 1419 1420 1420 1424 1426 1427 1431 1433 1434 1438 1439 1444 1447 1449 1451 1452 1454 1457 1465 1466 2861 2866 2921 2923 2932 2932 2935 2936 2941 2943 2946 2948 2986 2994 2997 3002 3004 3004 3005 3005 3007 3012 3012 3018 3019 3026 3026 3033 3041 3045 3072 3093", "to_the_nearest_spectators_Å": ["H53–H(l) 2.14", "H45–H(l) 2.20", "H10–H(l) 2.27"], "structure_Å": "Co1 0.00 0.00 4.70; C2 0.48 3.75 3.52; H3 0.97 4.34 2.73; H4 0.26 4.42 4.37; H5 -0.47 3.37 3.12; C6 1.40 2.60 3.96; H7 1.59 1.97 3.08; C8 2.74 3.16 4.46; H9 2.60 3.91 5.25; H10 3.25 3.66 3.63; H11 3.39 2.36 4.84; N12 0.74 1.73 4.95; C13 0.69 2.12 6.23; H14 1.14 3.05 6.58; C15 0.02 1.25 7.10; H16 -0.11 1.46 8.16; N17 -0.44 0.13 6.52; C18 -1.15 -0.88 7.32; H19 -1.73 -1.47 6.59; C20 -0.14 -1.82 7.99; H21 0.51 -2.29 7.24; H22 -0.67 -2.62 8.54; H23 0.49 -1.27 8.70; C24 -2.12 -0.29 8.35; H25 -2.75 -1.09 8.76; H26 -1.59 0.18 9.18; H27 -2.78 0.47 7.89; C28 -2.69 1.81 3.54; H29 -2.10 2.15 4.41; H30 -2.19 2.13 2.62; H31 -3.68 2.28 3.59; C32 -2.83 0.29 3.57; H33 -3.34 -0.04 2.65; C34 -3.65 -0.17 4.78; H35 -3.70 -1.27 4.82; H36 -3.20 0.20 5.71; H37 -4.68 0.22 4.71; N38 -1.50 -0.33 3.58; C39 -1.29 -1.37 2.78; H40 -2.08 -1.76 2.13; C41 0.01 -1.92 2.81; H42 0.29 -2.82 2.25; N43 0.87 -1.31 3.65; C44 2.24 -1.83 3.70; H45 2.39 -2.44 2.78; C46 2.43 -2.72 4.93; H47 3.44 -3.16 4.94; H48 1.69 -3.54 4.95; H49 2.31 -2.12 5.85; C50 3.24 -0.69 3.66; H51 3.11 -0.04 4.55; H52 4.27 -1.08 3.64; H53 3.07 -0.09 2.76; H(l) 4.56 1.45 2.82; H(l) 3.27 -4.46 2.78; H(l) 3.21 5.74 2.71"}, "run_times": ["a search for a fragment's layers with the learned potential PET-MAD (234 atoms): 5,157 s on 16 vCPUs (AMD EPYC).", "anneals by molecular dynamics, and relaxations with a learned potential, and not DFT (171 atoms): 37 s on one shared H100.", "relaxations with a learned potential, and not DFT, 2 runs (171 to 224 atoms): 1 to 8 s each on one shared H100.", "rev-vdW-DF2 relaxation of a slab in our DFT code, 8 runs (171 to 224 atoms): 113 to 2,342 s each on 16 vCPUs (AMD EPYC, Intel Xeon).", "rev-vdW-DF2 single point on a slab in our DFT code, with a search for lower electronic states, 3 runs (171 atoms): 74 to 1,083 s each on 16 vCPUs (AMD EPYC, Intel Xeon).", "a search for a fragment's poses with the learned potential PET-MAD (197 atoms): 2,518 s on 16 vCPUs (AMD EPYC).", "a search for a fragment's poses among spectators with the learned potential PET-MAD (224 atoms): 1,094 s on 16 vCPUs (AMD EPYC).", "r²SCAN+rVV10 single point on a slab in our DFT code, with a search for lower electronic states (171 atoms): 585 s on 16 vCPUs (Intel Xeon).", "optB88-vdW single point on a slab in our DFT code, with a search for lower electronic states (171 atoms): 96 s on 16 vCPUs (AMD EPYC).", "RPBE single point on a slab in our DFT code, with a search for lower electronic states (171 atoms): 154 s on 16 vCPUs (Intel Xeon).", "rev-vdW-DF2 single point on a slab in our DFT code, with a search for lower electronic states (224 atoms): 453 s on 32 vCPUs (AMD EPYC).", "rev-vdW-DF2 force constants of an adsorbate by finite differences in our DFT code, 9 runs (224 atoms): 2,056 to 4,972 s each on 16 vCPUs (AMD EPYC, Intel Xeon).", "r²SCAN+rVV10 single point on a slab in our DFT code, with a search for lower electronic states (224 atoms): 1,045 s on 32 vCPUs (Intel Xeon).", "optB88-vdW single point on a slab in our DFT code, with a search for lower electronic states (224 atoms): 411 s on 32 vCPUs (AMD EPYC).", "RPBE single point on a slab in our DFT code, with a search for lower electronic states (224 atoms): 555 s on 32 vCPUs (Intel Xeon)."]}